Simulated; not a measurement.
{"title": "an adsorbed RuO taking O from the terrace, and leaving as RuO₂, on Ru(10-10) with 4 O on the cell's terrace", "sort": "a metal adatom's uptake of a ligand, and its desorption", "process": "chemical etching, by neutral molecules or atoms in a vacuum, with no ions, light or solvent", "equation": "*RuO + *O → RuO₂(g)", "notation": "A star marks an atom or group that is bound to the metal, and (g) one molecule in the gas. The adatom is written with every ligand that touches it, whether or not that also touches the terrace.", "surface": "Ru(10-10), with one Ru adatom as *RuO, and 4 further O on the terrace in each cell (4.4 per nm²). A learned potential relaxed 240 arrangements, and DFT 3 of the lowest that have just those ligands on the adatom, a further O near it and a whole terrace. The lowest that kept those ligands and the terrace in DFT is used, and another form may be lower.", "series": [{"series": "A metal's adatom takes a ligand from the terrace and desorbs (the element that it takes: O; the atoms of that element that it already has: 1; its other ligands, which are O atoms: 0; the atoms of that element on the cell's terrace: 4)", "what_changes": "the metal and its face", "here": "Ru on Ru(10-10)"}, {"series": "A metal's adatom takes a ligand from the terrace and desorbs (the metal and its face: Ru on Ru(10-10); the atoms of that element that it already has: 1; its other ligands, which are O atoms: 0; the atoms of that element on the cell's terrace: 4)", "what_changes": "the element that it takes", "here": "O"}, {"series": "A metal's adatom takes a ligand from the terrace and desorbs (the metal and its face: Ru on Ru(10-10); the element that it takes: O; its other ligands, which are O atoms: 0; the atoms of that element on the cell's terrace: 4)", "what_changes": "the atoms of that element that it already has", "here": 1}, {"series": "A metal's adatom takes a ligand from the terrace and desorbs (the metal and its face: Ru on Ru(10-10); the element that it takes: O; the atoms of that element that it already has: 1; its other ligands, which are O atoms: 0)", "what_changes": "the atoms of that element on the cell's terrace", "here": 4}], "method": {"slab": "The slab was cut from the bulk crystal, with 8 atomic layers. The lowest 4 are held at the bulk's places. For this record DFT relaxed all but the 32 held atoms of the slab's 70 (Ru₆₅O₅), in a periodic cell of 10.79 by 10.07 Å at 122° (0.92 nm²) that is 22.5 Å high.", "dft": "Plane-wave PAW DFT, with a cutoff of 540 eV (around which the plane waves fade out), a 3×3 mesh of k-points centred on Γ, Gaussian smearing of 0.2 eV and a dipole correction. Each gas is one molecule in a box, at the same cutoff. Structures were converged on r²SCAN+rVV10's own forces, to 0.03 eV/Å unless a doubt says otherwise, by our optimiser, in which a learned potential only chooses the next point. Each energy is then a single point with a search for lower electronic states, magnetic ones included.", "search": "Paths were searched with the potential PET-MAD (PET-MAD-S 1.6, learned from r²SCAN without spin), with D3(BJ) added. From 4 choices of reacting atoms it relaxed 383 poses with the bonds half made, tried to climb from 14 of them to saddles, and drove the bonds from 40 other starts, and found 41 paths, repeats included. The choices were of these sorts: with O pulled along the terrace; with O pulled off the terrace. 6 of the lowest paths were then tried in DFT. The record gives the lowest, preferring those without side reactions. Each saddle has a negative curvature in DFT, and was followed down on both sides. A lower path, or another reaction altogether, may exist. Beside those counts, a second search from 46 new starts, with another learned potential, offered DFT two further paths. Lastly, a learned potential tried 266 hops, turns and uptakes, in search of a lower route, with any minima that the terrace's symmetry or an exchange of like atoms relates taken as one. That gave none that DFT confirmed as clearly lower.", "zero_point_terms": "They are harmonic, from the vibrations of 12 atoms at and around the reacting bonds, with all the others held.", "warnings": "The optimiser's points go through the program's interface for dynamics, which can warn of a trajectory's energy whenever the search jumps to an unrelated structure. A real change of electronic state at a given structure shows against its single point, and is then listed as a doubt."}, "known_errors": ["This sort of step hasn't been checked against measurements. In a related check of 14 measured bonds of H, O, Cl and I atoms to metals, r²SCAN+rVV10 overbound by a mean 12% (28% in the four with a halogen), where RPBE erred by 5%.", "In 25 such steps whose site and path were searched again, from other seeds and harder, the barrier moved by a mean 0.09 eV (16%). It fell by 0.1 to 0.2 eV in four, and rose by 0.1 to 0.5 eV in six. ", "Energies are electronic ones, extrapolated to no smearing, with no zero-point, thermal or entropy terms and no spin–orbit coupling. They hold for this slab and coverage, and the slab's size wasn't varied for this case.", "The adatom stands for one that a step edge, an ion or earlier etching has supplied, and the cost of making it isn't included. Real metals often etch through a thicker reacted layer, or as dimers and trimers, which weren't calculated."], "doubts": ["The leaving molecule has an open shell, for which semilocal DFT without spin–orbit coupling is less sure. That bears only on the energies to the gas.", "Some of these results are doubtful; see the notes after them."], "reacting_bonds": {"mechanism_searched": "The adatom binds one more O, which may also stay bound to the terrace. The path ends at the adsorbed RuO₂, if that has a minimum, and the desorption is then given only as an energy.", "bonds_to_form": ["Ru65–O67"], "bonds_free_to_break_or_stay": ["Ru63–O67", "Ru61–O67", "Ru50–O67"]}, "outcome": "One saddle was found on the path. The step's largest rise is from the path's end to the products apart. The barrier's saddle is that of the approach across the terrace, with the new bond's atoms still 3.0 Å apart. At the path's end the new ligand is on 2 terrace atoms.", "values": [{"quantity": "barrier", "definition": "The energy of the saddle less that of the surface before the step.", "eV": {"r²SCAN+rVV10": 0.32, "rev-vdW-DF2": 0.22, "RPBE": 0.15}, "agreement": "The slab's 2 methods with dispersion span 0.10 eV, or 31% of r²SCAN+rVV10's value.", "zero_point_term_to_add_eV": {"r²SCAN+rVV10": -0.02}}, {"quantity": "reverse barrier", "definition": "The energy of the saddle less that of the path's end.", "eV": {"r²SCAN+rVV10": 0.86, "rev-vdW-DF2": 0.89, "RPBE": 0.89}, "agreement": "The slab's 2 methods with dispersion span 0.03 eV, or 3% of r²SCAN+rVV10's value.", "zero_point_term_to_add_eV": {"r²SCAN+rVV10": -0.02}}, {"quantity": "largest rise", "definition": "Each method's own largest rise from one state to a later one, between the reactants and the products, among the states that it calculated. In r²SCAN+rVV10 it's from the path's end to the products apart.", "eV": {"r²SCAN+rVV10": 6.7, "rev-vdW-DF2": 6.28, "RPBE": 4.85}, "agreement": "The slab's 2 methods with dispersion span 0.42 eV, or 6% of r²SCAN+rVV10's value."}, {"quantity": "reaction energy", "definition": "The energy of the products apart less that of the surface before the step. It's negative where the step releases energy. The surface after is the lowest of 3 relaxed forms.", "eV": {"r²SCAN+rVV10": 6.16, "rev-vdW-DF2": 5.61, "RPBE": 4.11}}, {"quantity": "reaction energy before anything leaves", "definition": "The energy of the path's end less that of the surface before the step. The path's end may not be the adsorbed product's lowest form.", "eV": {"r²SCAN+rVV10": -0.54, "rev-vdW-DF2": -0.67, "RPBE": -0.74}, "zero_point_term_to_add_eV": {"r²SCAN+rVV10": -0.01}}, {"quantity": "desorption energy of what leaves", "definition": "The energy of the products apart less that of the path's end. It includes the surface's relaxation afterwards, and no barrier to it was searched for. The path's end may not be the adsorbed product's lowest form.", "eV": {"r²SCAN+rVV10": 6.7, "rev-vdW-DF2": 6.28, "RPBE": 4.85}}, {"quantity": "reaction energy to the lowest adsorbed product found", "definition": "The energy of the lowest adsorbed product of a separate search, to which no path was calculated, less that of the surface before the step. In it the adatom is on 4 terrace atoms, and has O at 1.98 Å (on 2 terrace atoms) and O at 2.00 Å (on 2 terrace atoms).", "eV": {"r²SCAN+rVV10": -0.66, "rev-vdW-DF2": -0.78, "RPBE": -0.83}, "agreement": "The slab's 2 methods with dispersion agree on the sign, and span 0.12 eV, or 18% of r²SCAN+rVV10's value. RPBE, without dispersion, has the same sign as r²SCAN+rVV10."}, {"quantity": "desorption energy from the lowest adsorbed product found", "definition": "The energy of the products apart less that of this adsorbed product. No barrier to it was searched for.", "eV": {"r²SCAN+rVV10": 6.82, "rev-vdW-DF2": 6.39, "RPBE": 4.94}, "agreement": "The slab's 2 methods with dispersion agree on the sign, and span 0.43 eV, or 6% of r²SCAN+rVV10's value. RPBE, without dispersion, has the same sign as r²SCAN+rVV10."}], "rate_constants": {"about": "log₁₀ of rates in s⁻¹ over one saddle at one site, by harmonic transition-state theory. Each takes its method's energies, and r²SCAN+rVV10's quantum vibrations of the atoms that the zero-point terms cover, with those under 50 cm⁻¹ raised to that. The spread is that of the methods with dispersion. It isn't the whole error, since tunnelling, other paths, anharmonic motion and the other atoms' entropy are left out. None is given where a barrier is too low for the theory, or from a molecule that the method binds by under 3kT. They haven't been checked against measurements, and aren't rates of growth or etching.", "tables": [{"of": "From the surface before the step over the saddle. The products lie above this saddle, so the whole step can be far slower.", "rates": [{"celsius": 25, "log10_per_second": {"r²SCAN+rVV10": 7.7, "rev-vdW-DF2": 9.4, "RPBE": 10.7}, "spread_in_decades": 1.7}, {"celsius": 250, "log10_per_second": {"r²SCAN+rVV10": 10.0, "rev-vdW-DF2": 11.0, "RPBE": 11.7}, "spread_in_decades": 1.0}, {"celsius": 600, "log10_per_second": {"r²SCAN+rVV10": 11.2, "rev-vdW-DF2": 11.8, "RPBE": 12.2}, "spread_in_decades": 0.6}]}, {"of": "Backwards from the path's end over the saddle.", "rates": [{"celsius": 25, "log10_per_second": {"r²SCAN+rVV10": -1.6, "rev-vdW-DF2": -2.0, "RPBE": -2.0}, "spread_in_decades": 0.4}, {"celsius": 250, "log10_per_second": {"r²SCAN+rVV10": 4.7, "rev-vdW-DF2": 4.4, "RPBE": 4.5}, "spread_in_decades": 0.3}, {"celsius": 600, "log10_per_second": {"r²SCAN+rVV10": 8.0, "rev-vdW-DF2": 7.9, "RPBE": 7.9}, "spread_in_decades": 0.1}]}]}, "notes": ["In the surface after the step the other adsorbed O atoms are in the lowest arrangement that was relaxed for this record, so the energies to the gas include their rearranging.", "In rev-vdW-DF2 the atoms' moments differ much from r²SCAN+rVV10's in the surface before the step, the saddle, the path's end and the surface after the step.", "In RPBE the atoms' moments differ much from r²SCAN+rVV10's in the surface before the step, the saddle, the path's end and the surface after the step."], "states": {"about": "All of these are r²SCAN+rVV10's, unless a key names another method. An atom's number is its place in the cell, and a bonded neighbour is any atom within about 1.3 times the sum of the covalent radii, which at a saddle can be a mere contact. Energies count from the surface before the step, with any arriving gas far away. An imaginary wavenumber is from DFT's curvature along a direction that the optimiser's model gave, so its size is a lower limit. Atoms' moments are Hirshfeld's. Where a molecule has no bound empty level, its LUMO is a state of its box. A d band's centre is taken from 10 eV below the Fermi level to 5 eV above. The dipole is the whole cell's, and is positive where its positive end is on top.", "in_order": [{"state": "the surface before the step", "is": "a minimum", "energy_eV": 0.0, "lengths_Å": {"Ru65–O67": 3.56, "Ru63–O67": 1.97, "Ru61–O67": 2.02, "Ru50–O67": 2.03}, "bonded_neighbours_Å": {"Ru50": "O67 2.03, 10 Ru at 2.56 to 2.73", "Ru61": "O67 2.02, O70 2.03, 8 Ru at 2.50 to 2.93", "Ru63": "O67 1.97, 9 Ru at 2.49 to 2.93", "Ru65": "O66 2.03, Ru49 2.47, Ru62 2.51, Ru55 2.58, Ru63 2.61", "O67": "Ru63 1.97, Ru61 2.02, Ru50 2.03"}, "bader_charges_e": {"Ru50": 0.24, "Ru61": 0.52, "Ru63": 0.25, "Ru65": 0.37, "O67": -0.89}, "moments_muB": {"cell": -0.6, "Ru50": 0.03, "Ru61": 0.07, "Ru63": -0.07, "Ru65": -1.42, "O67": 0.0}, "work_function_eV": 5.16, "d_band_centres_from_the_fermi_level_eV": {"Ru50": -1.96, "Ru61": -1.94, "Ru63": -1.96, "Ru65": -1.52}, "cell's_moment_by_method_muB": {"r²SCAN+rVV10": 0.6, "rev-vdW-DF2": 0.0, "RPBE": 0.5}, "dipole_e_Å": -0.14}, {"state": "the path's start", "is": "a minimum", "energy_eV": 0.0, "lengths_Å": {"Ru65–O67": 3.56, "Ru63–O67": 1.97, "Ru61–O67": 2.02, "Ru50–O67": 2.03}}, {"state": "the saddle", "is": "a saddle", "energy_eV": 0.32, "lengths_Å": {"Ru65–O67": 3.02, "Ru63–O67": 1.91, "Ru61–O67": 1.96, "Ru50–O67": 2.66}, "angles_deg": {"Ru63–O67–Ru65": 59, "Ru61–O67–Ru65": 102, "Ru50–O67–Ru65": 128}, "imaginary_wavenumber_per_cm": 198, "bonded_neighbours_Å": {"Ru50": "10 Ru at 2.55 to 2.74", "Ru61": "O67 1.96, O70 2.05, 8 Ru at 2.51 to 2.88", "Ru63": "O67 1.91, 9 Ru at 2.52 to 2.88", "Ru65": "O66 2.02, Ru49 2.48, Ru62 2.51, Ru55 2.59, Ru63 2.61", "O67": "Ru63 1.91, Ru61 1.96"}, "bader_charges_e": {"Ru50": 0.07, "Ru61": 0.56, "Ru63": 0.3, "Ru65": 0.42, "O67": -0.87}, "moments_muB": {"cell": -0.75, "Ru50": -0.02, "Ru61": 0.0, "Ru63": -0.06, "Ru65": -1.25, "O67": 0.02}, "work_function_eV": 5.24, "dipole_e_Å": -0.18}, {"state": "the path's end", "is": "a minimum", "energy_eV": -0.54, "lengths_Å": {"Ru65–O67": 1.99, "Ru63–O67": 1.97, "Ru61–O67": 2.22, "Ru50–O67": 3.52}, "bonded_neighbours_Å": {"Ru50": "10 Ru at 2.54 to 2.74", "Ru61": "O70 2.05, O67 2.22, 8 Ru at 2.54 to 2.75", "Ru63": "O67 1.97, 9 Ru at 2.51 to 2.75", "Ru65": "O67 1.99, O66 2.03, Ru63 2.51, Ru49 2.52, Ru55 2.53, Ru62 2.53", "O67": "Ru63 1.97, Ru65 1.99, Ru61 2.22"}, "bader_charges_e": {"Ru50": -0.01, "Ru61": 0.45, "Ru63": 0.27, "Ru65": 0.59, "O67": -0.92}, "moments_muB": {"cell": 0.68, "Ru50": -0.03, "Ru61": 0.11, "Ru63": -0.06, "Ru65": -0.03, "O67": 0.0}, "work_function_eV": 5.35, "dipole_e_Å": -0.24}, {"state": "the surface after the step", "is": "a minimum", "bonded_neighbours_Å": {"Ru50": "O68 2.02, 10 Ru at 2.58 to 2.74", "Ru61": "O68 2.01, 8 Ru at 2.59 to 2.68", "Ru63": "O68 2.00, 8 Ru at 2.61 to 2.75"}, "bader_charges_e": {"Ru50": 0.26, "Ru61": 0.23, "Ru63": 0.26}, "moments_muB": {"cell": -0.35, "Ru50": -0.03, "Ru61": 0.38, "Ru63": -0.45}, "work_function_eV": 5.26, "cell's_moment_by_method_muB": {"r²SCAN+rVV10": 0.3, "rev-vdW-DF2": 0.0, "RPBE": 0.0}, "dipole_e_Å": -0.19}, {"state": "the leaving gas", "is": "a molecule of RuO₂", "lengths_Å": {"Ru65–O67": 1.67}, "bonded_neighbours_Å": {"Ru65": "O67 1.67, O66 1.67", "O67": "Ru65 1.67"}, "bader_charges_e": {"Ru65": 1.49, "O67": -0.74}, "homo_lumo_gap_eV": {"r²SCAN+rVV10": 1.72}}]}, "structures": {"about": "Positions in Å of the reacting groups and the atoms that hold them, with the vacuum along +z. The minima and saddles are r²SCAN+rVV10's. The slab is periodic in its plane, so two bonded atoms may be printed a cell apart.", "the path's start": "Ru49 4.03 5.30 12.94; Ru50 1.36 9.58 13.04; Ru55 1.39 5.35 13.05; Ru61 -0.13 7.44 13.79; Ru62 2.64 3.16 13.76; Ru63 2.79 7.44 13.75; Ru64 5.43 3.21 13.86; Ru65 2.90 5.23 15.14; O66 4.01 3.53 15.22; O67 1.38 8.42 14.71", "the saddle": "Ru49 4.02 5.33 12.95; Ru50 1.34 9.60 13.01; Ru55 1.39 5.34 13.02; Ru61 -0.11 7.43 13.83; Ru62 2.64 3.15 13.75; Ru63 2.77 7.45 13.77; Ru64 5.43 3.21 13.85; Ru65 2.87 5.23 15.14; O66 4.00 3.56 15.21; O67 1.38 7.86 15.02", "the path's end": "Ru49 4.02 5.33 12.95; Ru50 1.35 9.62 13.00; Ru55 1.38 5.31 12.96; Ru61 -0.03 7.40 13.82; Ru62 2.64 3.18 13.76; Ru63 2.72 7.44 13.76; Ru64 5.42 3.23 13.86; Ru65 2.72 5.32 15.11; O66 3.91 3.68 15.21; O67 1.58 6.95 15.29"}, "notes_on_the_results": {"doubts": ["In r²SCAN+rVV10 this slab is slightly lower with weak magnetic moments, which are probably an artefact of the functional.", "The program warned of the electronic state or energy of the surface before the step (unconfirmed state).", "The program warned of the electronic state or energy of the path's start (unconfirmed state).", "The program warned of the electronic state or energy of the saddle (unconfirmed state).", "The program warned of the electronic state or energy of the path's end (unconfirmed state).", "The program warned of the electronic state or energy of the surface after the step (unconfirmed state).", "The single point of the leaving gas, whose energy is the one used, lies 0.11 eV below the run that made its structure, so the two are probably in different electronic states.", "The relaxation of the leaving gas ran out of steps, with a largest force of 0.15 eV/Å.", "The single point of the leaving gas has a largest force of 0.53 eV/Å."]}, "run_times": ["search for an adatom's site with the learned potential PET-MAD and D3(BJ), 2 runs (70 atoms): 561 to 589 s each on 16 vCPUs (AMD EPYC).", "r²SCAN+rVV10 relaxation, with the learned potential PET-MAD choosing the steps, 13 runs (67 to 70 atoms): 150 to 2,204 s each on 16 vCPUs (AMD EPYC 9755, Intel Xeon, Intel Xeon 6975P-C, Intel Xeon Platinum 8488C).", "r²SCAN+rVV10 single point, with a search for lower electronic states, 16 runs (67 to 70 atoms): 2,153 to 4,745 s each on 16 vCPUs (AMD EPYC, AMD EPYC 9755, Intel Xeon, Intel Xeon 6975P-C).", "r²SCAN+rVV10 relaxations of a molecule in the DFT code, from several shapes and spins (3 atoms): 1,107 s on 8 vCPUs (AMD EPYC).", "starts for a second search with the learned potential PET-MAD and D3(BJ), 2 runs (70 atoms): 195 to 207 s each on 8 vCPUs (AMD EPYC).", "searches for saddles and their ends with a learned potential, and not DFT, 7 runs (70 atoms): 12 to 68 s each on one shared H100.", "single points on a second search's paths with the learned potential PET-MAD and D3(BJ), 2 runs (70 atoms): 41 to 42 s each on 4 vCPUs (AMD EPYC).", "search for the step's paths with the learned potential PET-MAD and D3(BJ), 2 runs (70 atoms): 565 to 1,650 s each on 16 vCPUs (AMD EPYC).", "r²SCAN+rVV10 search for saddles and their ends in the DFT code, with the learned potential PET-MAD choosing the steps (70 atoms): 17,257 s on 16 vCPUs (Intel Xeon).", "relaxations with the learned potential PET-MAD and D3(BJ) (67 atoms): 240 s on 8 vCPUs (AMD EPYC).", "r²SCAN+rVV10 relaxation of a molecule in the DFT code, with the learned potential PET-MAD choosing the steps, 4 runs (3 atoms): 185 to 326 s each on 8 vCPUs (AMD EPYC, AMD EPYC 9755).", "r²SCAN+rVV10 single point of a molecule in the DFT code, with a search for lower electronic states, 2 runs (3 atoms): 308 to 373 s each on 8 vCPUs (AMD EPYC, AMD EPYC 9755).", "rev-vdW-DF2 single point of a molecule in the DFT code, with a search for lower electronic states (3 atoms): 185 s on 8 vCPUs (AMD EPYC 9755).", "RPBE single point of a molecule in the DFT code, with a search for lower electronic states (3 atoms): 60 s on 8 vCPUs (AMD EPYC 9755).", "rev-vdW-DF2 single point, with a search for lower electronic states, 2 runs (70 atoms): 463 to 723 s each on 16 vCPUs (AMD EPYC 9755, Intel Xeon 6975P-C).", "RPBE single point, with a search for lower electronic states, 2 runs (70 atoms): 415 to 948 s each on 16 vCPUs (AMD EPYC 9755, Intel Xeon 6975P-C).", "rev-vdW-DF2 single points on 3 structures in the DFT code, with a search for lower electronic states (70 atoms): 1,565 s on 16 vCPUs (AMD EPYC 9755).", "RPBE single points on 3 structures in the DFT code, with a search for lower electronic states (70 atoms): 1,557 s on 16 vCPUs (Intel Xeon 6975P-C).", "r²SCAN+rVV10 force constants by finite differences in the DFT code, 4 runs (67 to 70 atoms): 5,362 to 11,678 s each on 16 vCPUs (AMD EPYC 9755, Intel Xeon 6975P-C, Intel Xeon Platinum 8488C).", "relaxations with a learned potential, and not DFT (70 atoms): 1 s on one shared H100.", "r²SCAN+rVV10 rough relaxation of a proposed saddle across its mode in the DFT code, with the learned potential PET-MAD choosing the steps, 3 runs (70 atoms): 1,063 to 1,131 s each on 16 vCPUs (AMD EPYC 9755)."]}